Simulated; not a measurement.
{"formula": "YIrH6", "space_group": "R-3m", "property": "Mössbauer parameters", "of": {"nucleus": "193Ir"}, "method": {"name": "r²SCAN", "program": "dft", "known_error": "These runs use's own PAW data, which differ from the ground state's."}, "notes": ["Spin–orbit coupling is left out, which can move the gradients at and beside Ir. In our tests it moved some heavy elements' by next to nothing, and Bi's in Bi₂Se₃ by over half.", "The remaining notes are on the crystal's structure and ground state.", "The gap in r²SCAN is typically 20 to 30% too narrow, by our tests.", "With spin–orbit coupling a gap in r²SCAN is usually too narrow, so it needn't be nearer the real one than the gap without."], "structure": {"cell": {"a": 4.45, "c": 11.692}, "sites": [["Y", "3a", 0, 0, 0], ["Ir", "3b", 0, 0, 0.5], ["H", "18h", 0.1563, 0.8437, 0.2452]], "relaxed_in": "r²SCAN", "starting_structure": "a calculated one, made by putting other elements into a structure from the Materials Project or the Crystallography Open Database and relaxing it with the learned potential PET-OMat"}, "values": {"sites": {"Ir": {"isomer_shift_mm_per_s": 0.78, "quadrupole_splitting_mm_per_s": 0.09, "Vzz_1e21_V_per_m2": 0.6, "asymmetry": 0, "Vzz_axis": "along c"}}}, "ground_state": {"method": "r²SCAN", "program": "dft", "energy_above_hull_meV_per_atom": 0, "magnetic_order": "none"}, "notes_on_the_results": {"notes": ["The parameters are for atoms at rest. Velocities are for the γ ray of 73 keV. The splitting has the sign of eQVzz, for the ground level's tabulated quadrupole moment Q of +751 mb (Stone, IAEA, INDC(NDS)-0833, 2021).", "By Löwdin's projections in the DFT code, Ir's d orbitals hold 8.01 electrons, and dxy + dx²−y² − (dxz + dyz)/2 − dz² is −0.02, with z along the axis of Vzz. These counts move charge from anions to cations, so they compare only between sites with like neighbours, and to about 0.03 electron. A positive imbalance makes Vzz more positive, but uneven p orbitals, which aren't counted, often outweigh it.", "The isomer shift is against Ir metal, from the density at the nucleus by a straight line that is fitted to the measured shifts of 7 sites. So few sites make the known error itself unsure, and five of them are complex ions, which we calculated in salts of our own choice."]}, "run_times": {"this_property": ["r²SCAN single point with electric field gradients (8 atoms, 9×9×9 k-mesh): 4 s on 4 vCPUs (AMD EPYC).", "r²SCAN single point (8 atoms, 9×9×9 k-mesh): 4 s on 4 vCPUs (AMD EPYC).", "Together these used 32 vCPU-seconds."]}}